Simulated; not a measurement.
{"property": "XPS core-level shifts at a defect", "host": "Hf₀.₅Zr₀.₅O₂ in hafnia's polar orthorhombic form, with Hf and Zr in alternate (001) planes", "formula": "HfZrO4", "space_group": "Pc", "defect": "Y on a site of Zr next to Y on a site of Zr", "symbol": "Y_Zr–Y_Zr(0)", "charge": 0, "series": ["Core-level shifts of Y in Hf₀.₅Zr₀.₅O₂ in hafnia's polar orthorhombic form, with Hf and Zr in alternate (001) planes", "Core-level shifts of the host's atoms around a guest on a site of Zr next to Y on a site of Zr in Hf₀.₅Zr₀.₅O₂ in hafnia's polar orthorhombic form, with Hf and Zr in alternate (001) planes"], "method": "Every value is calculated by DFT, and not measured, in the plane-wave PAW program VASP 6.6.1. The cell has 144 sites, on a lattice from r²SCAN in our DFT code, with one mean-value k-point, a cutoff of 410 eV and the PAW files Hf_sv_GW, O, Y_sv and Zr_sv. The start is the lowest state of this charge in an earlier search of many sites, shapes and spins, in r²SCAN and HSE06. Its relaxation is in the meta-GGA r²SCAN, as a closed shell. That state's bonds, charges and core levels are used to choose at most three atoms, within 5.5 Å of the defect. On that structure, r²SCAN, the screened hybrid HSE06 and the GGA PBEsol give each one's binding energy as the difference of two total energies (ΔSCF), without and with a whole core hole. Its electron leaves the cell, the valence electrons relax, and the atoms and the other core electrons are held. The hole has no spin, and there is no spin–orbit coupling. Such an energy holds a constant of the PAW file, so only its shift is given, from a reference in the same supercell. Our own code aligns each cell with the perfect one by its far atoms' core levels, and takes out the potential of a charged defect's images, as Kumagai and Oba's point charges (Phys. Rev. B 89, 195205) in the crystal's calculated static permittivity. Bader charges are from critic2, with the smooth valence density summed in the whole density's basins, so they can differ from all-electron ones. The warm-ups start from neutral atoms' density, which in a charged cell draws a harmless warning from VASP's mixer (BRMIX).", "definitions": "A positive shift is to a higher binding energy. It's that between two peaks of one sample, with one Fermi level, in the limit of few defects. A defect that moves the Fermi level also moves all the peaks together, which isn't counted. A charged defect's own potential is counted, with no screening by free carriers or by a nearby defect of the other sign. The initial-state part is from the Kohn–Sham core level in the ground state, and the screening part is the rest, which is negative where the electrons screen the hole better than at the reference. The final state is the one that an SCF with a closed shell reached, and there are no satellites, widths or intensities. Few atoms lie beside a dilute defect, so a shift doesn't show that its peak could be seen. A small v is a vacancy.", "lab_check": "This method missed its lab check, whose mark was a mean miss of 25%. On 36 shifts of a host's atom with one or two known bonds changed, r²SCAN's mean miss was 0.63 eV, or 56% of the measured shifts' mean size (59% in HSE06 and 52% in PBEsol). Of the 34 that were measured at 0.3 eV or more, it gave 33 the right sign and 1 almost no shift, but it gave the smaller shift of Si–H in silicon the wrong sign. All are lines of O, C, Si, Ge or As, so no metal's line was checked, and none was measured at a lone defect in a bulk crystal. They are of the same bond at a surface, at an interface or in a film, where its strain, screening and charge differ. Our shift was too large in 13 of the 14 where our defect was charged (mostly O–H), and too small in 15 of the 22 where it was neutral. On 6 shifts between two forms of a guest, mostly in heavily doped or implanted samples, r²SCAN's mean miss was 2.55 eV (89%), with every sign right. Most of that miss is from two shifts in SiO₂ between forms of opposite charge, which it made about 2.5 times too large.", "known_error": "In our tests in r²SCAN, a cell about twice as large moved 35 shifts at 16 charged defects by a mean 0.02 eV (1.5% of their mean size) and at most 0.08, and 12 shifts at 6 neutral ones by a mean 0.04 eV (6%) and at most 0.15, at a deep defect in silicon. A cutoff of 600 eV with harder PAW files for the light elements moved 20 shifts by a mean 0.01 eV (0.7%). Like atoms' core levels in the perfect cells differ by up to 0.04 eV, and mostly by under 0.01, so a shift of under 0.1 eV means little. Searching 61 defects again, with three times the random moves, found a lower state at 7 of their 183 stable charges (4%).", "lines": [{"line": "Y 3d", "atom": "Y1", "which": "the defect's own Y", "neighbours_in_r²SCAN": "8 O at 2.16 to 3.05 Å", "Bader_charge_in_r²SCAN_e": 2.24, "against": "the line of Y_Hf(-1) in the same crystal", "shift_eV": {"r²SCAN": 0.13, "HSE06": 0.12, "PBEsol": 0.13}, "agreement_between_methods": "The three methods agree on the sign. They span 0.01 eV, or 8% of their mean size.", "parts_in_r²SCAN_eV": {"initial_state": 0.11, "screening": 0.02}, "alignment_and_images_included_in_r²SCAN_eV": 0.05, "reference_sites_in_r²SCAN": [{"neighbours": "7 O at 2.16 to 2.35 Å", "Bader_charge_e": 2.24}]}, {"line": "Y 3d", "atom": "Y2", "which": "the defect's own Y", "neighbours_in_r²SCAN": "8 O at 2.11 to 2.91 Å", "Bader_charge_in_r²SCAN_e": 2.24, "against": "the line of Y_Hf(-1) in the same crystal", "shift_eV": {"r²SCAN": 0.29, "HSE06": 0.3, "PBEsol": 0.27}, "agreement_between_methods": "The three methods agree on the sign. They span 0.03 eV, or 10% of their mean size.", "parts_in_r²SCAN_eV": {"initial_state": 0.29, "screening": 0.0}, "alignment_and_images_included_in_r²SCAN_eV": 0.05, "reference_sites_in_r²SCAN": [{"neighbours": "7 O at 2.16 to 2.35 Å", "Bader_charge_e": 2.24}]}, {"line": "O 1s", "atom": "O3", "which": "the O whose bonds the defect changes most, or one of several such, which is on or near a site of its own, 2.1 Å from the nearest part of the defect", "neighbours_in_r²SCAN": "1 Hf at 1.99 Å and 2 Y at 2.11 to 2.21 Å", "Bader_charge_in_r²SCAN_e": -1.35, "against": "the line of O on the same kind of site in the perfect crystal", "shift_eV": {"r²SCAN": -0.72, "HSE06": -0.77, "PBEsol": -0.67}, "shift_from_the_mean_line_of_all_its_sites_eV": {"r²SCAN": -0.94, "HSE06": -1.0, "PBEsol": -0.89}, "agreement_between_methods": "The three methods agree on the sign. They span 0.10 eV, or 14% of their mean size.", "parts_in_r²SCAN_eV": {"initial_state": -0.88, "screening": 0.16}, "alignment_and_images_included_in_r²SCAN_eV": -0.13, "reference_sites_in_r²SCAN": [{"share": 0.25, "neighbours": "2 Hf at 2.12 to 2.24 Å and 2 Zr at 2.15 to 2.26 Å", "Bader_charge_e": -1.34, "shift_from_the_mean_eV": 0.21}, {"share": 0.25, "neighbours": "2 Hf at 2.13 to 2.25 Å and 2 Zr at 2.13 to 2.26 Å", "Bader_charge_e": -1.34, "shift_from_the_mean_eV": 0.23}, {"share": 0.25, "neighbours": "2 Hf at 2.04 to 2.13 Å and 1 Zr at 2.17 Å", "Bader_charge_e": -1.32, "shift_from_the_mean_eV": -0.22}, {"is_this_atom's": true, "share": 0.25, "neighbours": "2 Zr at 2.04 to 2.16 Å and 1 Hf at 2.13 Å", "Bader_charge_e": -1.32, "shift_from_the_mean_eV": -0.22}]}], "structure_in_r²SCAN": {"shape": "One Y lies on a 7-fold site of Zr, with 8 O at 2.16 to 3.05 Å. One Y lies on a 7-fold site of Zr, with 8 O at 2.11 to 2.91 Å. Those two atoms are 3.72 Å apart. Of the host's other atoms, these have drawn together: O–O from 2.72 to 1.50 Å. Of the host's other atoms, these have drawn apart: O–Hf from 2.14 to 3.01 Å.", "largest_force_eV_per_Å": 0.04, "triplet_above_the_closed_shell_at_this_structure_and_k_point_eV": 3.39, "nearest_and_most_shifted_atoms": {"columns": "atom, x, y and z (Å from the defect's middle), Bader charge (e), and initial-state shift (eV; Hf 4f, O 1s and Y 3d) from its own site in the perfect crystal, or for one of the defect's own atoms from its reference", "rows": ["Y1 1.304 1.324 0.012 +2.24 +0.11", "Y2 -1.304 -1.323 -0.011 +2.24 +0.29", "O3 -0.495 0.418 -0.889 -1.35 -0.88", "O4 2.174 -0.476 -0.804 -1.33 -0.46", "O5 0.087 -2.430 1.324 -1.35 -0.31", "O6 2.728 2.401 1.356 -1.35 -0.31", "O7 -3.163 -0.305 -0.833 -1.30 -0.39", "O8 -2.477 -2.792 -1.296 -1.35 -0.31", "O9 0.163 2.841 -1.328 -1.35 -0.46", "O10 0.276 -2.422 -1.328 -1.34 -0.20", "O11 0.053 2.792 1.337 -1.34 -0.09", "O12 2.923 2.396 -1.307 -1.34 -0.20", "O13 0.379 0.160 1.843 -1.34 +0.12", "O14 -2.598 -2.739 1.364 -1.35 -0.05", "O15 -2.323 -0.081 1.864 -0.75 +2.95", "O16 3.220 -0.272 1.770 -1.34 +0.10", "O17 -3.787 0.244 1.781 -0.72 +2.87", "Hf18 -0.989 1.362 -2.565 +2.65 -0.34"]}, "references": {"Y_Hf(-1)": "One Y lies on a 7-fold site of Hf, with 7 O at 2.16 to 2.35 Å."}, "primitive_cell_Å": ["0.0000 5.0511 0.0000", "-0.0077 0.0000 5.0781", "5.2654 0.0000 -0.0080"], "supercell_matrix": [[-2, 1, -1], [1, -2, -1], [-1, -2, 1]], "nearest_image_Å": 12.5}, "run_times": ["r²SCAN relaxation in VASP, with core levels and a triplet's single point, 2 runs (144 atoms): 928 to 1,226 s each on 16 vCPUs (AMD EPYC).", "r²SCAN relaxation of the perfect cell in VASP, with core levels (144 atoms): 748 s on 16 vCPUs (AMD EPYC).", "r²SCAN single point in VASP, and its Bader charges in critic2, 3 runs (144 atoms): 177 to 248 s each on 16 vCPUs (AMD EPYC, Intel Xeon).", "r²SCAN single points without a core hole and with each, in VASP, from a semilocal warm-up, 3 runs (144 atoms): 1,071 to 3,721 s each on 16 vCPUs (AMD EPYC).", "HSE06 single point without a core hole, in VASP, from a semilocal warm-up, 3 runs (144 atoms): 1,276 to 2,349 s each on 16 vCPUs (AMD EPYC).", "HSE06 single point with a core hole, in VASP, from a semilocal warm-up, 8 runs (144 atoms): 953 to 1,481 s each on 16 vCPUs (AMD EPYC, Intel Xeon).", "PBEsol single points without a core hole and with each, in VASP, from a semilocal warm-up, 3 runs (144 atoms): 399 to 911 s each on 16 vCPUs (AMD EPYC).", "PBEsol single point without a core hole, in VASP, from a semilocal warm-up (144 atoms): 122 s on 16 vCPUs (AMD EPYC)."]}